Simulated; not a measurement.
{"formula": "GaGeAt", "space_group": "Cmcm", "property": "refractive index and optical absorption", "method": {"name": "r²SCAN+rVV10 by independent particles, moved to HSE06's gap, without excitons, local fields, phonons or spin–orbit coupling", "program": "dft"}, "notes": ["Coordinates of k are in the reciprocal axes of the conventional cell.", "The remaining notes are on the crystal's structure and ground state.", "Nearly all the compounds of At from which the hull is built are copies of like elements' compounds, so a missing competing phase is likelier than usual.", "Spin–orbit coupling, left out unless a result names it, is strong in At. In our r²SCAN tests it raised four astatides' formation energies by 0.2 eV per At atom, lowered KAtF₄'s by as much, and narrowed the astatides' gaps by up to 0.9 eV.", "The ground state's two gaps alone don't show whether spin–orbit coupling has inverted the bands."], "caution": "Some of these results are doubtful; see the notes after them.", "structure": {"cell": {"a": 4.273, "b": 21.434, "c": 4.077}, "sites": [["Ga", "4c", 0, 0.0885, 0.25], ["Ge", "4c", 0, 0.5333, 0.25], ["At", "4c", 0, 0.8215, 0.25]], "relaxed_in": "r²SCAN+rVV10", "starting_structure": "a guess, made by putting other elements into another crystal's structure, with its cell estimated from like compounds, by learned potentials and a fit to DFT's volumes"}, "values": {"refractive_index_at_589_nm": null, "onset_of_direct_absorption_at_1_per_μm_eV": null}, "ground_state": {"method": "r²SCAN+rVV10", "program": "dft", "energy_above_hull_meV_per_atom": 0, "magnetic_order": "none"}, "notes_on_the_results": {"notes": ["The unshifted direct gap is under 0.15 eV. The dipoles grow as one over that gap, and a shift doesn't shrink them, so the absorption near the edge can be far too high. So none of the figures in these notes is given as a value.", "Optical spectrum by independent particles, in the DFT code with r²SCAN+rVV10, without excitons, local fields, phonons or spin–orbit coupling. Every transition is moved up by 0.32 eV, which makes the least direct gap 0.37 eV, as in HSE06. That is also its band gap.", "The transition across r²SCAN+rVV10's least direct gap, at the zone-boundary point k = (0, 1, 0), is allowed: its Kane energy 2|p|²/m is 3.07 eV, as a mean over polarisations (9.2 along a, 0.00 along b and 0.00 along c).", "Averaged over polarisations, absorption reaches 1 per μm (10⁴ cm⁻¹) at 0.37 eV, which is at the band gap of 0.37 eV, and 10 per μm at 1.55 eV. At 589 nm (2.10 eV) it is 12 per μm.", "Some polarisation reaches 1 per μm at 0.37 eV, and at 2.03 eV all of them do, a spread of 1.66 eV. By axis, it is first reached at 0.37 eV along a, 1.49 eV along b and 2.03 eV along c.", "Up to 7 eV, the mean ε₂, smoothed by 0.1 eV, has peaks of 2.7 at 0.5 eV, 5.1 at 1.7 eV and 14 at 5.1 eV.", "With the ions held, the mean permittivity is 11.83 in the static limit, for a long-wave index of 3.44 and a birefringence of 1.002. At 589 nm the mean refractive index is 3.35 (3.04 along a, 3.54 along b and 3.60 along c), with a birefringence of 0.555. That photon's energy lies above the direct gap, so the index there is the real part of a complex one, and can change fast with the wavelength. The mean index rises by 0.3178 from 656 to 486 nm, for an Abbe number of 7.4, which doesn't count, since the crystal absorbs at or near those wavelengths.", "Sunlight (AM1.5G) offers 67.3 mA/cm² above the band gap of 0.37 eV, of which a film 500 nm thick on a mirror, with no reflection at its front, absorbs 62.7. With only the radiative loss of a perfect absorber with that gap, the film's efficiency would be 7.6%.", "The shift exceeds the gap that it corrects, so the strength of the absorption near the edge is uncertain. Local fields would lower the index and the absorption most for light polarised perpendicular to its layers. With At, spin–orbit coupling could lower the edge by anything from almost nothing to about 1.2 eV, and no value from this spectrum is corrected for that. If p, d or f levels of At form a band edge, spin–orbit coupling mixes them, which can shrink the spread between polarisations.", "The remaining notes are on the crystal's structure and ground state.", "In r²SCAN+rVV10, a gap as narrow as this crystal's is often half the real one, or less."], "on_the_method": {"known_error": "Our tests don't cover a spectrum that fails its checks."}}, "run_times": {"this_property": ["HSE06 single point with band energies, 2 runs (6 atoms, 100 k-points): 34 s (bands at 3 k-points) and 46 s (bands at 4 k-points) on 16 vCPUs (Intel Xeon).", "r²SCAN+rVV10 single point with independent-particle optics, 2 runs (6 atoms, 160 k-points): 43 s (1 k-point for the optics, 9 empty bands) and 17 min (34 empty bands, k·p interpolation between the k-points) on 4 vCPUs (Intel Xeon).", "Together these used 90 vCPU-minutes."]}}